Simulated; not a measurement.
{"material": "ZrO2 with Ni on 9.38% of the cation sites and compensating vacancies on 4.69% of the O sites, stress-free", "wanted": "its permittivity, stiffness and piezoelectric constants", "series": ["ZrO2 with 3 X on cation sites and 3 anion vacancies, in a cell of 32 formula units, stress-free: the element X changes", "Fluorite oxides with 3 Ni on cation sites and 3 anion vacancies, in a cell of 32 formula units, stress-free: the host changes", "ZrO2 with n Ni on cation sites and n anion vacancies, in a cell of 32 formula units, stress-free: the number n changes"], "method": "Plane-wave PAW DFT in our DFT code, at 0 K, in a neutral periodic cell of 32 formula units, Zr29Ni3O61, with a smooth cutoff centred at 570 eV (510 in HSE06). Structures were searched with the learned potential PET-MAD, and relaxed on the forces of r²SCAN+rVV10. The cations are in one fixed quasi-random arrangement. Vacancies and guest anions are on the lowest sites that a search of each stress-free phase found. The search for the tetragonal phase leans against forms in which Hf and Zr lose their eighth bond, so such a form can lie lower. The cell's edges are relaxed and its angles held, but for the monoclinic one. The moments of Ni start high and parallel, and there is no Hubbard U. Values in r²SCAN, PBEsol, LDA and HSE06 are each relaxed again in that functional, on its own lattice. Gaps are between the last filled and the first empty level on four k-points that include Γ, after a search for lower electronic states. Optical permittivities and Born charges are by perturbation theory, on k-points that our DFT code refines. The ions' harmonic response, the stiffness and the Berry phases are by finite differences on the k-point (¼, ¼, ¼), and in HSE06 on those four points.", "definitions": "Permittivities are relative and at fixed strain, stiffnesses are at fixed field, and piezoelectric constants are the proper ones. All are those of one domain, with no part from moving walls, hopping defects or a change of phase. Axes 1, 2 and 3 are x, y and z, which lie along or near each cell's a, b and c. In the polar phase a is the long axis, and c points along the polarisation as counted from the fluorite structure. The tetragonal phase has a cell like the fluorite's, and its fourfold axis is that of its largest shift, which is usually a. d33f is along c, with the plane across it clamped. A mean is a third of the trace. The effective polar frequency is that at which one vibration with all the Born charges' strength would give the ions' part of the permittivity. The shifts are means along axis 3, for a field or a strain along it, and linearity is tested only there. Coordinations are Hoppe's effective ones.", "known_errors": ["Mean errors of r²SCAN+rVV10 against measurements at room temperature, with marks that were set beforehand: monoclinic and polar fluorites' static permittivity, 17% on 4 values (mark 25%); bulk yttria-stabilised zirconia's static permittivity, 21% on 4 values (mark 20%) and 44% on 1 change with doping, which misses; doped tetragonal and cubic films' static permittivity, 41% on 6 values (mark 25%), which misses; yttria-stabilised zirconia's optical permittivity, 9% on 1 value (mark 10%).", "For HfO2 and its alloys alone, the sizes were off by these amounts: static permittivity −31 to +145% (8 values).", "For ZrO2 and its alloys alone, the sizes were off by these amounts: static permittivity −11 to +27% (6 values); optical permittivity +9% (1 value).", "Laboratories differ by up to about half on these permittivities. Stiffnesses, piezoelectric constants, strained films and uncompensated vacancies weren't checked against measurements.", "Against denser k-meshes, in one or two doped cells, the semilocal permittivities, stiffnesses and e33 moved by 0.2% at most, and the shears' e by under 2%, but the one k-point splits tetragonal HfO2's two equal principal values by up to 6%.", "In 16 polar cells VASP, along our DFT code's patterns of shifts, differed on average by 2.9% in the ions' part of ε33, 3.7% in e33 and 0.6% in C33.", "In 3 doped hafnias, the standard deviation between two or three quasi-random arrangements was 0 to 2% in the monoclinic phase's mean static permittivity, 1 to 5% in the polar one's, 18 to 39% in the tetragonal one's and 7 to 43% in e33.", "In 5 doped zirconias, the standard deviation between two or three quasi-random arrangements was 0 to 1% in the monoclinic phase's mean static permittivity, 1 to 10% in the polar one's, 2 to 7% in the tetragonal one's and 3 to 32% in e33."], "doubts": ["Some of these results are doubtful; see the notes after them."], "phases": {"polar orthorhombic (Pca2₁)": {"mean_static_permittivity": {"r²SCAN+rVV10": 29.9, "r²SCAN": 29.3, "PBEsol": 30.5, "HSE06": 27.2}, "static_permittivity_11_22_33": {"r²SCAN+rVV10": [21.8, 26.0, 41.8], "r²SCAN": [21.8, 26.5, 39.5], "PBEsol": [23.4, 27.6, 40.7], "HSE06": [20.9, 25.2, 35.5]}, "mean_optical_permittivity": {"r²SCAN+rVV10": 5.01, "r²SCAN": 4.97, "PBEsol": 5.58, "HSE06": 4.58}, "e33_C_per_m2": {"r²SCAN+rVV10": -0.67, "r²SCAN": -0.67, "PBEsol": -0.54, "HSE06": -0.67}, "e31_C_per_m2": {"r²SCAN+rVV10": 0.39, "r²SCAN": -0.29, "PBEsol": 0.62, "HSE06": -0.54}, "e32_C_per_m2": {"r²SCAN+rVV10": -1.39, "r²SCAN": -1.43, "PBEsol": -1.16, "HSE06": -1.28}, "e15_C_per_m2": {"r²SCAN+rVV10": 0.22, "r²SCAN": 0.12, "PBEsol": 0.25, "HSE06": 0.09}, "e24_C_per_m2": {"r²SCAN+rVV10": 0.89, "r²SCAN": 0.81, "PBEsol": 0.92, "HSE06": 0.71}, "d33_pm_per_V": {"r²SCAN+rVV10": -1.2, "r²SCAN": -0.7, "PBEsol": -0.9, "HSE06": -0.7}, "d31_pm_per_V": {"r²SCAN+rVV10": 5.6, "r²SCAN": 1.9, "PBEsol": 8.7, "HSE06": 0.3}, "d32_pm_per_V": {"r²SCAN+rVV10": -4.9, "r²SCAN": -4.2, "PBEsol": -4.8, "HSE06": -3.2}, "d15_pm_per_V": {"r²SCAN+rVV10": 4.0, "r²SCAN": 2.5, "PBEsol": 6.6, "HSE06": 1.9}, "d24_pm_per_V": {"r²SCAN+rVV10": 18.2, "r²SCAN": 15.3, "PBEsol": 23.6, "HSE06": 12.5}, "d33f_pm_per_V": {"r²SCAN+rVV10": -1.65, "r²SCAN": -1.71, "PBEsol": -0.99, "HSE06": -1.65}, "C11_C22_C33_GPa": {"r²SCAN+rVV10": [291, 357, 346], "r²SCAN": [279, 350, 344], "PBEsol": [268, 334, 327], "HSE06": [279, 360, 354]}, "C23_C13_C12_GPa": {"r²SCAN+rVV10": [121, 88, 122], "r²SCAN": [117, 81, 112], "PBEsol": [115, 85, 114], "HSE06": [117, 77, 108]}, "C44_C55_C66_GPa": {"r²SCAN+rVV10": [54, 64, 78], "r²SCAN": [57, 59, 75], "PBEsol": [49, 59, 70], "HSE06": [61, 58, 77]}, "Hill_bulk_and_shear_moduli_GPa": {"r²SCAN+rVV10": [179, 78], "r²SCAN": [172, 78], "PBEsol": [163, 70], "HSE06": [172, 80]}, "gap_eV": {"r²SCAN+rVV10": 2.28, "r²SCAN": 2.32, "PBEsol": 0.73, "HSE06": 4.57}, "lattice_constants_A": {"r²SCAN+rVV10": [5.211, 5.073, 5.082], "r²SCAN": [5.232, 5.084, 5.097], "PBEsol": [5.204, 5.06, 5.073], "HSE06": [5.22, 5.07, 5.085]}, "no_value": {"LDA": "It distorted past our own limits for counting it as that phase, or changed its variant. It ended 0.27 Å rms from the pure polar phase, with 3 atoms over 0.7 Å from its sites, and 27% of the way to the tetragonal phase."}, "what_explains_them_in_r²SCAN+rVV10": {"volume_per_cation_site_A3": 33.59, "density_g_per_cm3": 5.867, "by_element": {"Ni": {"coordination": 4.9, "bond_A": 2.039, "bader_charge_e": 1.3, "mean_born_charge_e": 2.14, "shift_against_O_pm_per_MV_per_cm": 1.58, "shift_against_O_pm_per_percent_of_strain": -0.62}, "Zr": {"coordination": 6.5, "bond_A": 2.135, "bader_charge_e": 2.68, "mean_born_charge_e": 5.32, "shift_against_O_pm_per_MV_per_cm": 1.76, "shift_against_O_pm_per_percent_of_strain": -0.58}, "O": {"coordination": 3.4, "bond_A": 2.13, "bader_charge_e": -1.34, "mean_born_charge_e": -2.64}}, "largest_shear_stress_that_the_held_shape_leaves_GPa": 2.0, "anions'_mean_polar_shift_A": 0.214, "moment_muB": 6.0, "vacancies'_and_guest_anions'_sites": [{"what": "anion vacancy", "bonded_sites": ["Ni", "Zr", "Zr"], "nearest_dopant_A": 2.2, "nearest_vacancy_A": 3.0}, {"what": "anion vacancy", "bonded_sites": ["Ni", "Ni", "Zr", "Zr"], "nearest_dopant_A": 2.1, "nearest_vacancy_A": 4.8}, {"what": "anion vacancy", "bonded_sites": ["Ni", "Zr", "Zr"], "nearest_dopant_A": 2.0, "nearest_vacancy_A": 3.0}], "effective_polar_frequency_per_cm": 265, "ions'_part_of_the_permittivity_33": {"linear": 36.8, "between fields of ±1 MV/cm": 39.3}, "with_the_ions_clamped": {"e33_C_per_m2": 0.5, "C33_GPa": 421}, "ions'_part_of_e33_C_per_m2": {"linear": -1.17, "between strains of ±0.5%": -1.18}}}, "tetragonal (P4₂/nmc)": {"mean_static_permittivity": {"r²SCAN+rVV10": 33.4, "r²SCAN": 35.9, "PBEsol": 36.3, "LDA": 32.0, "HSE06": 35.0}, "static_permittivity's_principal_values": {"r²SCAN+rVV10": [25.5, 33.2, 41.4], "r²SCAN": [26.0, 33.8, 47.8], "PBEsol": [28.1, 34.4, 46.3], "LDA": [26.6, 31.0, 38.2], "HSE06": [25.6, 32.9, 46.4]}, "mean_optical_permittivity": {"r²SCAN+rVV10": 5.07, "r²SCAN": 5.04, "PBEsol": 5.67, "LDA": 5.73, "HSE06": 4.65}, "Hill_bulk_and_shear_moduli_GPa": {"r²SCAN+rVV10": [184, 58]}, "gap_eV": {"r²SCAN+rVV10": 2.22, "r²SCAN": 2.28, "PBEsol": 0.84, "LDA": 0.48, "HSE06": 4.38}, "lattice_constants_A": {"r²SCAN+rVV10": [5.102, 5.113, 5.067], "r²SCAN": [5.118, 5.132, 5.08], "PBEsol": [5.094, 5.095, 5.053], "LDA": [5.05, 5.043, 5.011], "HSE06": [5.103, 5.115, 5.069]}, "share_of_Hf_and_Zr_with_eight_bonds_of_those_that_vacancies_allow": {"r²SCAN+rVV10": 0.83, "r²SCAN": 0.66, "PBEsol": 0.83, "LDA": 0.99, "HSE06": 0.72}, "what_explains_them_in_r²SCAN+rVV10": {"volume_per_cation_site_A3": 33.05, "density_g_per_cm3": 5.963, "by_element": {"Ni": {"coordination": 4.5, "bond_A": 2.044, "bader_charge_e": 1.3, "mean_born_charge_e": 2.19, "shift_against_O_pm_per_MV_per_cm": 1.25}, "Zr": {"coordination": 6.8, "bond_A": 2.151, "bader_charge_e": 2.69, "mean_born_charge_e": 5.37, "shift_against_O_pm_per_MV_per_cm": 1.5}, "O": {"coordination": 3.4, "bond_A": 2.144, "bader_charge_e": -1.34, "mean_born_charge_e": -2.66}}, "largest_shear_stress_that_the_held_shape_leaves_GPa": 0.8, "anions'_mean_tetragonal_shift_along_a_b_c_A": [0.11, 0.17, 0.04], "moment_muB": 6.0, "vacancies'_and_guest_anions'_sites": [{"what": "anion vacancy", "bonded_sites": ["Ni", "Zr", "Zr", "Zr"], "nearest_dopant_A": 2.1, "nearest_vacancy_A": 6.3}, {"what": "anion vacancy", "bonded_sites": ["Ni", "Ni", "Zr", "Zr"], "nearest_dopant_A": 2.1, "nearest_vacancy_A": 3.2}, {"what": "anion vacancy", "bonded_sites": ["Ni", "Zr", "Zr", "Zr"], "nearest_dopant_A": 2.1, "nearest_vacancy_A": 3.2}], "effective_polar_frequency_per_cm": 250, "ions'_part_of_the_permittivity_33": {"linear": 35.8, "between fields of ±1 MV/cm": 37.6}}}, "monoclinic (P2₁/c)": {"mean_static_permittivity": {"r²SCAN+rVV10": 18.5, "r²SCAN": 18.9, "PBEsol": 19.6, "HSE06": 18.3}, "static_permittivity's_principal_values": {"r²SCAN+rVV10": [16.2, 18.8, 20.5], "r²SCAN": [16.6, 19.2, 20.9], "PBEsol": [17.3, 19.9, 21.6], "HSE06": [16.4, 18.5, 20.0]}, "mean_optical_permittivity": {"r²SCAN+rVV10": 4.82, "r²SCAN": 4.79, "PBEsol": 5.39, "HSE06": 4.41}, "Hill_bulk_and_shear_moduli_GPa": {"r²SCAN+rVV10": [191, 83]}, "gap_eV": {"r²SCAN+rVV10": 2.17, "r²SCAN": 2.2, "PBEsol": 0.5, "LDA": 0.15, "HSE06": 4.32}, "lattice_constants_A": {"r²SCAN+rVV10": [5.306, 5.142, 5.173], "r²SCAN": [5.324, 5.159, 5.181], "PBEsol": [5.295, 5.132, 5.165], "LDA": [5.248, 5.088, 5.127], "HSE06": [5.31, 5.155, 5.164]}, "no_value": {"LDA": "Its gap is under 0.3 eV, so no response was calculated."}, "what_explains_them_in_r²SCAN+rVV10": {"angles_deg": [90.0, 90.0, 99.3], "volume_per_cation_site_A3": 34.82, "density_g_per_cm3": 5.66, "by_element": {"Ni": {"coordination": 5.1, "bond_A": 2.057, "bader_charge_e": 1.31, "mean_born_charge_e": 2.18, "shift_against_O_pm_per_MV_per_cm": 0.59}, "Zr": {"coordination": 6.5, "bond_A": 2.13, "bader_charge_e": 2.67, "mean_born_charge_e": 5.22, "shift_against_O_pm_per_MV_per_cm": 0.54}, "O": {"coordination": 3.4, "bond_A": 2.126, "bader_charge_e": -1.33, "mean_born_charge_e": -2.59}}, "largest_shear_stress_that_the_held_shape_leaves_GPa": 1.1, "moment_muB": 6.0, "vacancies'_and_guest_anions'_sites": [{"what": "anion vacancy", "bonded_sites": ["Ni", "Zr", "Zr"], "nearest_dopant_A": 2.1, "nearest_vacancy_A": 2.8}, {"what": "anion vacancy", "bonded_sites": ["Ni", "Zr", "Zr"], "nearest_dopant_A": 2.0, "nearest_vacancy_A": 2.8}, {"what": "anion vacancy", "bonded_sites": ["Ni", "Zr", "Zr"], "nearest_dopant_A": 2.1, "nearest_vacancy_A": 6.2}], "effective_polar_frequency_per_cm": 349, "ions'_part_of_the_permittivity_33": {"linear": 14.0, "between fields of ±1 MV/cm": 14.1}}}}, "changes": {"from": "ZrO2, stress-free", "the polar phase's mean static permittivity": {"r²SCAN+rVV10": 4.9, "r²SCAN": 3.5, "PBEsol": 4.1, "HSE06": 2.4, "methods_agree_on_the_sign": "yes"}, "the polar phase's e33, in C/m²": {"r²SCAN+rVV10": 0.99, "r²SCAN": 0.81, "PBEsol": 1.02, "HSE06": 0.74, "methods_agree_on_the_sign": "yes"}, "the polar phase's d33 with its plane clamped, in pm/V": {"r²SCAN+rVV10": 2.78, "r²SCAN": 2.19, "PBEsol": 3.3, "HSE06": 1.91, "methods_agree_on_the_sign": "yes"}, "the tetragonal phase's mean static permittivity": {"r²SCAN+rVV10": -15.3, "r²SCAN": -20.9, "PBEsol": -15.2, "LDA": -8.2, "HSE06": -17.3, "methods_agree_on_the_sign": "yes"}, "the monoclinic phase's mean static permittivity": {"r²SCAN+rVV10": -1.3, "r²SCAN": -1.2, "PBEsol": -1.0, "HSE06": -0.9, "methods_agree_on_the_sign": "yes"}}, "r²SCAN+rVV10_structure_of_the_polar_phase": {"cell_A": [[10.422, 0.0, 0.0], [0.0, 10.146, 0.0], [0.0, 0.0, 10.164]], "fractional_positions": {"Ni": "0.9794 0.9599 0.0117; 0.7793 0.5210 0.7324; 0.4685 0.5040 0.4805", "Zr": "0.9867 0.9890 0.5148; 0.0102 0.7573 0.7570; 0.0158 0.7601 0.2536; 0.9817 0.4839 0.9978; 0.9848 0.5011 0.5013; 0.0177 0.2720 0.7389; 0.0029 0.2627 0.2632; 0.7470 0.9827 0.7521; 0.7674 0.9880 0.2444; 0.7335 0.7510 0.9937; 0.7291 0.7566 0.4963; 0.7613 0.4962 0.2569; 0.7397 0.2549 0.0076; 0.7613 0.2354 0.4903; 0.4860 0.9929 0.0042; 0.4826 0.9965 0.5029; 0.5140 0.7456 0.7381; 0.5145 0.7594 0.2496; 0.4915 0.4901 0.0003; 0.5128 0.2554 0.7546; 0.5169 0.2695 0.2638; 0.2562 0.9928 0.7617; 0.2619 0.9914 0.2544; 0.2317 0.7580 0.0011; 0.2366 0.7607 0.5059; 0.2726 0.4983 0.7453; 0.2624 0.4954 0.2423; 0.2486 0.2591 0.9878; 0.2456 0.2595 0.4965", "O": "0.8597 0.8798 0.8764; 0.8776 0.8555 0.6265; 0.8690 0.8682 0.3755; 0.8782 0.8410 0.1265; 0.9321 0.5880 0.8267; 0.8173 0.5953 0.5589; 0.9316 0.5951 0.3225; 0.8131 0.5838 0.0663; 0.8924 0.3110 0.8903; 0.8750 0.3693 0.6281; 0.8686 0.3651 0.3782; 0.8815 0.3632 0.1350; 0.8523 0.1107 0.6349; 0.9046 0.1183 0.3767; 0.8645 0.1048 0.1024; 0.5991 0.8869 0.8708; 0.6300 0.8980 0.6180; 0.6129 0.9005 0.3713; 0.6378 0.8958 0.1188; 0.6884 0.6678 0.8099; 0.5659 0.6603 0.5618; 0.6864 0.6701 0.3120; 0.5657 0.6613 0.0676; 0.6206 0.3834 0.8692; 0.6232 0.3917 0.3969; 0.6343 0.3938 0.1309; 0.6798 0.1387 0.8516; 0.5951 0.1643 0.5891; 0.6755 0.1533 0.3269; 0.5748 0.1523 0.0903; 0.3556 0.8648 0.8788; 0.3809 0.8662 0.6284; 0.3677 0.8617 0.3793; 0.3845 0.8597 0.1270; 0.4347 0.5919 0.8266; 0.3194 0.5987 0.5736; 0.4322 0.5908 0.3025; 0.3146 0.5841 0.0628; 0.3693 0.3617 0.8722; 0.4005 0.3617 0.6251; 0.3603 0.3646 0.3691; 0.3888 0.3547 0.1218; 0.4143 0.1099 0.8442; 0.3304 0.1056 0.5945; 0.4183 0.1083 0.3425; 0.3070 0.0935 0.0807; 0.1044 0.8864 0.8851; 0.1318 0.8963 0.6347; 0.1148 0.8973 0.3829; 0.1342 0.8904 0.1327; 0.1838 0.6637 0.8188; 0.0663 0.6649 0.5759; 0.1851 0.6607 0.3274; 0.0724 0.6422 0.0827; 0.1258 0.4010 0.8658; 0.1377 0.3947 0.6182; 0.1122 0.3967 0.3688; 0.1275 0.3537 0.1162; 0.1465 0.1456 0.8464; 0.0843 0.1570 0.5781; 0.1645 0.1535 0.3197"}}, "notes_on_the_results": {"doubts": ["In r²SCAN and HSE06 the tetragonal cell has distorted with the cell's own period, and only 66 to 72% of the Hf and Zr that could have eight bonds keep them. That can halve its permittivity. The other methods are in a less distorted form.", "In LDA the tetragonal phase's gap is under 0.6 eV, where a functional's error in the gap can weigh heavily on the responses.", "In PBEsol the monoclinic phase's gap is under 0.6 eV, where a functional's error in the gap can weigh heavily on the responses."]}, "run_times": ["one phase's search with PET-MAD, and its r²SCAN+rVV10 relaxations in our DFT code, 6 runs (93 atoms): 2,232 to 11,302 s each on 8 vCPUs (AMD EPYC).", "r²SCAN+rVV10 relaxations and responses to fields and strains, for 3 phases, in our DFT code (93 atoms): 10,309 s on 16 vCPUs (AMD EPYC).", "the phases relaxed again in r²SCAN, in our DFT code, with steps from PET-MAD (93 atoms): 684 s on 8 vCPUs (AMD EPYC).", "r²SCAN relaxations and responses to fields and strains, for 3 phases, in our DFT code (93 atoms): 6,720 s on 16 vCPUs (AMD EPYC).", "the phases relaxed again in PBEsol, in our DFT code, with steps from PET-MAD (93 atoms): 288 s on 8 vCPUs (AMD EPYC).", "PBEsol relaxations and responses to fields and strains, for 3 phases, in our DFT code (93 atoms): 2,596 s on 16 vCPUs (AMD EPYC).", "the phases relaxed again in LDA, in our DFT code, with steps from PET-MAD (93 atoms): 439 s on 8 vCPUs (AMD EPYC).", "LDA relaxations and responses to fields and strains, for 2 phases, in our DFT code (93 atoms): 677 s on 16 vCPUs (AMD EPYC).", "HSE06 relaxations and responses to fields and strains, for 3 phases, in our DFT code (93 atoms): 1,294 s on one H200."]}